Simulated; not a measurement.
{"formula": "Ca3ZnIn12", "space_group": "P4/mmm", "property": "relaxed structure and formation energy", "method": {"name": "r²SCAN", "program": "dft", "known_error": "On alloys and other crystals with few anions or none in our tests, it missed measured formation enthalpies by 0.05 eV per atom and volumes by 1.5% on average. Its competing phases and elements may have used any of our builds. Put on one zero, their energies agreed within 0.13 meV per atom in nine of ten, but about one magnetic run in fifty ended in another state."}, "notes": ["A learned potential took the relaxation's first steps, and DFT finished it. No distortion of lower symmetry was looked for, except any that an order of spins or orbitals brings, so the crystal may be unstable against one.", "The hull is built from a list of measured and predicted phases of these elements, in the same method. Most of those were relaxed by a learned potential and then loosely by DFT, which in a few left the potential's cell as it was.", "The states at the Fermi level are averaged over about 0.1 eV.", "A label such as Ca1 counts that element's sites, in the structure's order.", "The formation energy is relative to fcc Ca, hcp Zn and tetragonal In.", "Our list of phases has no other structure of this formula, so none was compared."], "structure": {"cell": {"a": 4.648, "c": 18.664}, "sites": [["Ca", "1a", 0, 0, 0], ["Ca", "2g", 0, 0, 0.2567], ["Zn", "1b", 0, 0, 0.5], ["In", "1c", 0.5, 0.5, 0], ["In", "1d", 0.5, 0.5, 0.5], ["In", "2h", 0.5, 0.5, 0.2476], ["In", "4i", 0, 0.5, 0.1276], ["In", "4i", 0, 0.5, 0.3866]], "relaxed_in": "r²SCAN", "before_relaxation": {"source": "a calculated one from the Alexandria database", "space_group": "P4/mmm", "cell": {"a": 4.741, "c": 18.444}, "sites": [["Ca", "1a", 0, 0, 0], ["Ca", "2g", 0, 0, 0.2546], ["Zn", "1b", 0, 0, 0.5], ["In", "1c", 0.5, 0.5, 0], ["In", "1d", 0.5, 0.5, 0.5], ["In", "2h", 0.5, 0.5, 0.2506], ["In", "4i", 0, 0.5, 0.1271], ["In", "4i", 0, 0.5, 0.3855]]}}, "values": {"formation_energy_eV_per_atom": -0.278, "energy_above_hull_meV_per_atom": 68, "cohesive_energy_eV_per_atom": 2.56, "band_gap_eV": 0.0, "states_at_fermi_level_per_eV_per_atom": 0.38, "unenhanced_sommerfeld_coefficient_mJ_per_K2_per_mol_of_atoms": 0.91, "density_g_per_cm3": 6.44, "volume_Å3_per_atom": 25.2, "magnetic_order": "none", "dimensions_of_bonding": 3, "is_polar": false, "nearest_neighbours_Å": {"In–In": 3.14, "Zn–In": 3.14, "Ca–In": 3.29}, "neighbours": {"Ca1 and Ca2": "12 In at 3.29 to 3.36 Å [cuboctahedron]", "Zn": "12 In (8 at 3.14 and 4 at 3.29 Å) [cuboctahedron]", "In1": "4 Ca at 3.29 Å and 8 In at 3.33 Å [cuboctahedron]", "In2": "8 In at 3.14 Å and 4 Zn at 3.29 Å [cuboctahedron]", "In3": "8 In (4 at 3.23 and 4 at 3.48 Å) and 4 Ca at 3.29 Å [cuboctahedron]", "In4": "8 In (2 at 3.23, 4 at 3.29 and 2 at 3.33 Å) and 4 Ca (2 at 3.33 and 2 at 3.35 Å) [cuboctahedron]", "In5": "2 Zn at 3.14 Å, 8 In (2 at 3.14, 4 at 3.29 and 2 at 3.48 Å) and 2 Ca at 3.36 Å [cuboctahedron]"}, "lowest_mixture_of_other_formulas": [{"formula": "CaIn2", "space_group": "P6_3/mmc", "share_of_atoms": 0.548, "formation_energy_eV_per_atom": -0.594, "structure_is_from": "the Materials Project"}, {"formula": "In", "space_group": "Cmce", "share_of_atoms": 0.385, "formation_energy_eV_per_atom": -0.019, "lies_below_the_elements_reference": true, "structure_is_by_analogy": true}, {"formula": "Ca4Zn51", "space_group": "R-3", "share_of_atoms": 0.067, "formation_energy_eV_per_atom": -0.196, "structure_is_from": "the Materials Project"}], "energy_above_that_mixture_meV_per_atom": 68}, "notes_on_the_results": {"notes": ["No moments survive from a start with parallel spins."]}, "run_times": {"relaxation_and_ground_state": ["The learned potential PET-MAD, first guess at the structure, which DFT may not use (16 atoms): 11 s on 4 vCPUs (Intel Xeon).", "r²SCAN single point, 3 runs (16 atoms): from 12 s (32 k-points, spin-polarised) to 53 s (98 k-points, spin-polarised, light settings) on 4 vCPUs, summing to 98 s.", "r²SCAN relaxation, 2 runs (16 atoms): 19 s (98 k-points, 7 steps) and 32 s (588 k-points, 5 steps) on 16 vCPUs (AMD EPYC).", "r²SCAN single point with band energies (16 atoms, 144 k-points, bands at 70 k-points): 19 s on 16 vCPUs (Intel Xeon).", "Together these used 26 vCPU-minutes."]}}